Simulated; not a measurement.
{"material": "amorphous Be₀.₈Ca₀.₂O₁ on 4H-SiC", "family": "amorphous insulators on GaN and silicon carbide", "design": {"channel": "4H-SiC", "host": "Be", "guest": "Ca", "share": 0.2, "nitrogen": 0}, "what": "one periodic stack of amorphous Be₀.₈Ca₀.₂O₁ and 4H-SiC(0001), with two interfaces", "formula": "Be52Ca13C120H24O77Si120", "method": "Quenched from the melt with the learned potential PET-MAD, and partly relaxed in r²SCAN with the channel's inner planes held. The barriers use this stack's line-up, HSE06 edges for the channel, and dielectric-dependent PBE0 edges for the vibrating glass. The channel is two mirrored halves, whose backs are capped with hydrogen and face each other across a gap.", "check_against_measurements": {"summary": "Barriers for holes were compared with 18 photoemission values from three groups, mostly of simple oxides on GaN. A change of insulator within one group's values was 0.63 eV off, against 1.03 eV for predicting no change, but among the metal oxides alone it was hardly better than predicting no change. Barriers for electrons failed the same check (1.6 eV off, no better than no change), and oxynitrides, the interface's own dipole and the other properties are unchecked.", "properties": {"barrier for holes": {"bar": "missed, with an error in a change of 0.63 eV, where 0.5 was allowed and predicting no change gives 1.03", "least_change_taken_as_resolved": "0.65 eV"}}, "failed": {"barrier for electrons": "an error in a change of 1.63 eV, against a bar of 0.50 and 1.60 for predicting no change"}}, "known_limit": "Against 12 measured cases on GaN and SiC, ten of this method's conduction edges were within about 0.8 eV, as often high as low. MgO's was about 3 eV too low, and that of an oxide of Al and Ti 1.5 eV too high. So a change in the barrier for electrons between insulators was no better than predicting none.", "caveats": ["By our own rule, a cell is partly crystallised if its cations' strongest Bragg peak is over half a perfect crystal's. Glassy ones have 0.15 to 0.4 of it, and some lie between.", "The hybrid's gaps of these glasses can miss those of real films by about 2 eV either way. Silica's is 9.9 eV against a measured 8.9 (Afanas'ev and Stesmans, 2000), and MgO's barriers on GaN are 2.3 eV for holes and 0.1 for electrons, against a measured 1.2 and 2.8 (Supardan and colleagues, 2019)."], "quench_ps": 13.8, "partly_crystallised": false, "strongest_bragg_peak_of_the_cations": 0.171, "barriers_ev": {"electrons": 1.002, "holes": 2.99}, "r2scan_gap_at_one_k_point_ev": 2.916, "largest_force_left_ev_angstrom": 0.109, "structure_from_learned_potential": {"lattice_angstrom": [[9.228, 5.328, 0.0], [-9.228, 5.328, 0.0], [0.0, 0.0, 45.303]], "sites_fractional": [["Si", 0.0049, 0.5058, 0.6064], ["Si", 0.1652, 0.8351, 0.603], ["Si", 0.003, 0.0008, 0.6039], ["Si", 0.171, 0.3328, 0.6049], ["Si", 0.3329, 0.6725, 0.6052], ["Si", 0.3339, 0.1671, 0.6049], ["Si", 0.5013, 0.5036, 0.6032], ["Si", 0.6647, 0.8319, 0.6066], ["Si", 0.5036, 0.0041, 0.6065], ["Si", 0.6663, 0.3325, 0.6066], ["Si", 0.8361, 0.6713, 0.6048], ["Si", 0.8324, 0.1685, 0.6064], ["C", 0.167, 0.6688, 0.5901], ["C", 0.3359, 0.0014, 0.5916], ["C", 0.1679, 0.1673, 0.59], ["C", 0.3334, 0.5036, 0.5912], ["C", 0.5019, 0.8367, 0.5919], ["C", 0.501, 0.335, 0.5917], ["C", 0.6687, 0.6686, 0.5908], ["C", 0.8333, 1.0, 0.5927], ["C", 0.6669, 0.1687, 0.5909], ["C", 0.8343, 0.5013, 0.5929], ["C", 0.9994, 0.8344, 0.5896], ["C", 0.003, 0.3359, 0.5929], ["Si", 0.1666, 0.6666, 0.5491], ["Si", 0.3343, 0.0004, 0.5496], ["Si", 0.1668, 0.1667, 0.549], ["Si", 0.3329, 0.5007, 0.5494], ["Si", 0.5005, 0.8343, 0.5499], ["Si", 0.5003, 0.3332, 0.5496], ["Si", 0.6673, 0.6674, 0.5493], ["Si", 0.8328, 0.9998, 0.5501], ["Si", 0.6664, 0.1668, 0.5497], ["Si", 0.8334, 0.4999, 0.5501], ["Si", 0.9996, 0.8333, 0.5487], ["Si", 0.0004, 0.3338, 0.5502], ["C", 0.1667, 0.5, 0.5356], ["C", 0.3333, 0.8333, 0.5356], ["C", 0.1667, 1.0, 0.5356], ["C", 0.3333, 0.3333, 0.5356], ["C", 0.5, 0.6667, 0.5356], ["C", 0.5, 0.1667, 0.5356], ["C", 0.6667, 0.5, 0.5356], ["C", 0.8333, 0.8333, 0.5356], ["C", 0.6667, 1.0, 0.5356], ["C", 0.8333, 0.3333, 0.5356], ["C", 0.0, 0.6667, 0.5356], ["C", 0.0, 0.1667, 0.5356], ["Si", 0.1667, 0.5, 0.4938], ["Si", 0.3333, 0.8333, 0.4938], ["Si", 0.1667, 1.0, 0.4938], ["Si", 0.3333, 0.3333, 0.4938], ["Si", 0.5, 0.6667, 0.4938], ["Si", 0.5, 0.1667, 0.4938], ["Si", 0.6667, 0.5, 0.4938], ["Si", 0.8333, 0.8333, 0.4938], ["Si", 0.6667, 1.0, 0.4938], ["Si", 0.8333, 0.3333, 0.4938], ["Si", 0.0, 0.6667, 0.4938], ["Si", 0.0, 0.1667, 0.4938], ["C", 0.1667, 0.6667, 0.4798], ["C", 0.3333, 0.0, 0.4798], ["C", 0.1667, 0.1667, 0.4798], ["C", 0.3333, 0.5, 0.4798], ["C", 0.5, 0.8333, 0.4798], ["C", 0.5, 0.3333, 0.4798], ["C", 0.6667, 0.6667, 0.4798], ["C", 0.8333, 0.0, 0.4798], ["C", 0.6667, 0.1667, 0.4798], ["C", 0.8333, 0.5, 0.4798], ["C", 0.0, 0.8333, 0.4798], ["C", 0.0, 0.3333, 0.4798], ["Si", 0.1667, 0.6667, 0.4382], ["Si", 0.3333, 0.0, 0.4382], ["Si", 0.1667, 0.1667, 0.4382], ["Si", 0.3333, 0.5, 0.4382], ["Si", 0.5, 0.8333, 0.4382], ["Si", 0.5, 0.3333, 0.4382], ["Si", 0.6667, 0.6667, 0.4382], ["Si", 0.8333, 0.0, 0.4382], ["Si", 0.6667, 0.1667, 0.4382], ["Si", 0.8333, 0.5, 0.4382], ["Si", 0.0, 0.8333, 0.4382], ["Si", 0.0, 0.3333, 0.4382], ["C", 1.0, 0.5, 0.4244], ["C", 0.1667, 0.8333, 0.4244], ["C", 0.0, 0.0, 0.4244], ["C", 0.1667, 0.3333, 0.4244], ["C", 0.3333, 0.6667, 0.4244], ["C", 0.3333, 0.1667, 0.4244], ["C", 0.5, 0.5, 0.4244], ["C", 0.6667, 0.8333, 0.4244], ["C", 0.5, 1.0, 0.4244], ["C", 0.6667, 0.3333, 0.4244], ["C", 0.8333, 0.6667, 0.4244], ["C", 0.8333, 0.1667, 0.4244], ["Si", 1.0, 0.5, 0.3826], ["Si", 0.1667, 0.8333, 0.3826], ["Si", 0.0, 0.0, 0.3826], ["Si", 0.1667, 0.3333, 0.3826], ["Si", 0.3333, 0.6667, 0.3826], ["Si", 0.3333, 0.1667, 0.3826], ["Si", 0.5, 0.5, 0.3826], ["Si", 0.6667, 0.8333, 0.3826], ["Si", 0.5, 1.0, 0.3826], ["Si", 0.6667, 0.3333, 0.3826], ["Si", 0.8333, 0.6667, 0.3826], ["Si", 0.8333, 0.1667, 0.3826], ["C", 0.1667, 0.6667, 0.3687], ["C", 0.3333, 0.0, 0.3687], ["C", 0.1667, 0.1667, 0.3687], ["C", 0.3333, 0.5, 0.3687], ["C", 0.5, 0.8333, 0.3687], ["C", 0.5, 0.3333, 0.3687], ["C", 0.6667, 0.6667, 0.3687], ["C", 0.8333, 0.0, 0.3687], ["C", 0.6667, 0.1667, 0.3687], ["C", 0.8333, 0.5, 0.3687], ["C", 0.0, 0.8333, 0.3687], ["C", 0.0, 0.3333, 0.3687], ["H", 0.1667, 0.6667, 0.3451], ["H", 0.3333, 0.0, 0.3451], ["H", 0.1667, 0.1667, 0.3451], ["H", 0.3333, 0.5, 0.3451], ["H", 0.5, 0.8333, 0.3451], ["H", 0.5, 0.3333, 0.3451], ["H", 0.6667, 0.6667, 0.3451], ["H", 0.8333, 0.0, 0.3451], ["H", 0.6667, 0.1667, 0.3451], ["H", 0.8333, 0.5, 0.3451], ["H", 0.0, 0.8333, 0.3451], ["H", 0.0, 0.3333, 0.3451], ["Si", 0.0013, 0.5057, 0.9982], ["Si", 0.1615, 0.8314, 0.9988], ["Si", 0.9944, 0.0006, 0.9991], ["Si", 0.1738, 0.3394, 0.9988], ["Si", 0.3346, 0.6668, 0.0005], ["Si", 0.3397, 0.1651, 0.9986], ["Si", 0.5011, 0.5013, 0.0021], ["Si", 0.6664, 0.8352, 0.0011], ["Si", 0.4972, 0.9966, 0.0008], ["Si", 0.6668, 0.3282, 0.0004], ["Si", 0.8273, 0.6644, 0.0002], ["Si", 0.8303, 0.1665, 0.0006], ["C", 0.1669, 0.6676, 0.0135], ["C", 0.3299, 0.9972, 0.0137], ["C", 0.169, 0.1671, 0.0113], ["C", 0.3344, 0.5006, 0.0151], ["C", 0.4992, 0.8327, 0.0144], ["C", 0.5016, 0.333, 0.0137], ["C", 0.6656, 0.668, 0.015], ["C", 0.8331, 0.0027, 0.0148], ["C", 0.6653, 0.1639, 0.0151], ["C", 0.8326, 0.499, 0.0132], ["C", 0.9956, 0.8336, 0.013], ["C", 0.0017, 0.3359, 0.0115], ["Si", 0.1666, 0.6669, 0.0552], ["Si", 0.3323, 0.9993, 0.0553], ["Si", 0.1673, 0.1666, 0.0546], ["Si", 0.3332, 0.5, 0.0561], ["Si", 0.4997, 0.8333, 0.0558], ["Si", 0.5002, 0.3328, 0.0555], ["Si", 0.6667, 0.6671, 0.0561], ["Si", 0.8334, 0.0005, 0.0559], ["Si", 0.6665, 0.166, 0.0561], ["Si", 0.8335, 0.4998, 0.0552], ["Si", 0.9992, 0.8336, 0.0551], ["Si", 0.0006, 0.3343, 0.0547], ["C", 0.1667, 0.5, 0.0694], ["C", 0.3333, 0.8333, 0.0694], ["C", 0.1667, 1.0, 0.0694], ["C", 0.3333, 0.3333, 0.0694], ["C", 0.5, 0.6667, 0.0694], ["C", 0.5, 0.1667, 0.0694], ["C", 0.6667, 0.5, 0.0694], ["C", 0.8333, 0.8333, 0.0694], ["C", 0.6667, 1.0, 0.0694], ["C", 0.8333, 0.3333, 0.0694], ["C", 0.0, 0.6667, 0.0694], ["C", 0.0, 0.1667, 0.0694], ["Si", 0.1667, 0.5, 0.1112], ["Si", 0.3333, 0.8333, 0.1112], ["Si", 0.1667, 1.0, 0.1112], ["Si", 0.3333, 0.3333, 0.1112], ["Si", 0.5, 0.6667, 0.1112], ["Si", 0.5, 0.1667, 0.1112], ["Si", 0.6667, 0.5, 0.1112], ["Si", 0.8333, 0.8333, 0.1112], ["Si", 0.6667, 1.0, 0.1112], ["Si", 0.8333, 0.3333, 0.1112], ["Si", 0.0, 0.6667, 0.1112], ["Si", 0.0, 0.1667, 0.1112], ["C", 0.1667, 0.6667, 0.1251], ["C", 0.3333, 0.0, 0.1251], ["C", 0.1667, 0.1667, 0.1251], ["C", 0.3333, 0.5, 0.1251], ["C", 0.5, 0.8333, 0.1251], ["C", 0.5, 0.3333, 0.1251], ["C", 0.6667, 0.6667, 0.1251], ["C", 0.8333, 0.0, 0.1251], ["C", 0.6667, 0.1667, 0.1251], ["C", 0.8333, 0.5, 0.1251], ["C", 0.0, 0.8333, 0.1251], ["C", 0.0, 0.3333, 0.1251], ["Si", 0.1667, 0.6667, 0.1667], ["Si", 0.3333, 0.0, 0.1667], ["Si", 0.1667, 0.1667, 0.1667], ["Si", 0.3333, 0.5, 0.1667], ["Si", 0.5, 0.8333, 0.1667], ["Si", 0.5, 0.3333, 0.1667], ["Si", 0.6667, 0.6667, 0.1667], ["Si", 0.8333, 0.0, 0.1667], ["Si", 0.6667, 0.1667, 0.1667], ["Si", 0.8333, 0.5, 0.1667], ["Si", 0.0, 0.8333, 0.1667], ["Si", 0.0, 0.3333, 0.1667], ["C", 1.0, 0.5, 0.1805], ["C", 0.1667, 0.8333, 0.1805], ["C", 0.0, 0.0, 0.1805], ["C", 0.1667, 0.3333, 0.1805], ["C", 0.3333, 0.6667, 0.1805], ["C", 0.3333, 0.1667, 0.1805], ["C", 0.5, 0.5, 0.1805], ["C", 0.6667, 0.8333, 0.1805], ["C", 0.5, 1.0, 0.1805], ["C", 0.6667, 0.3333, 0.1805], ["C", 0.8333, 0.6667, 0.1805], ["C", 0.8333, 0.1667, 0.1805], ["Si", 1.0, 0.5, 0.2223], ["Si", 0.1667, 0.8333, 0.2223], ["Si", 0.0, 0.0, 0.2223], ["Si", 0.1667, 0.3333, 0.2223], ["Si", 0.3333, 0.6667, 0.2223], ["Si", 0.3333, 0.1667, 0.2223], ["Si", 0.5, 0.5, 0.2223], ["Si", 0.6667, 0.8333, 0.2223], ["Si", 0.5, 1.0, 0.2223], ["Si", 0.6667, 0.3333, 0.2223], ["Si", 0.8333, 0.6667, 0.2223], ["Si", 0.8333, 0.1667, 0.2223], ["C", 0.1667, 0.6667, 0.2362], ["C", 0.3333, 0.0, 0.2362], ["C", 0.1667, 0.1667, 0.2362], ["C", 0.3333, 0.5, 0.2362], ["C", 0.5, 0.8333, 0.2362], ["C", 0.5, 0.3333, 0.2362], ["C", 0.6667, 0.6667, 0.2362], ["C", 0.8333, 0.0, 0.2362], ["C", 0.6667, 0.1667, 0.2362], ["C", 0.8333, 0.5, 0.2362], ["C", 0.0, 0.8333, 0.2362], ["C", 0.0, 0.3333, 0.2362], ["H", 0.1667, 0.6667, 0.2599], ["H", 0.3333, 0.0, 0.2599], ["H", 0.1667, 0.1667, 0.2599], ["H", 0.3333, 0.5, 0.2599], ["H", 0.5, 0.8333, 0.2599], ["H", 0.5, 0.3333, 0.2599], ["H", 0.6667, 0.6667, 0.2599], ["H", 0.8333, 0.0, 0.2599], ["H", 0.6667, 0.1667, 0.2599], ["H", 0.8333, 0.5, 0.2599], ["H", 0.0, 0.8333, 0.2599], ["H", 0.0, 0.3333, 0.2599], ["Ca", 0.4073, 0.1261, 0.6845], ["Be", 0.1563, 0.9801, 0.7524], ["O", 0.7142, 0.088, 0.873], ["Be", 0.4931, 0.1383, 0.95], ["Be", 0.0123, 0.8442, 0.6527], ["O", 0.1976, 0.3195, 0.641], ["O", 0.9668, 0.0987, 0.8738], ["Be", 0.3459, 0.4876, 0.7214], ["O", 0.1485, 0.9847, 0.9046], ["O", 0.8215, 0.4985, 0.7865], ["O", 0.7361, 0.8731, 0.8483], ["O", 0.6629, 0.6055, 0.9154], ["Be", 0.3529, 0.4366, 0.8968], ["O", 0.2976, 0.603, 0.7233], ["O", 0.669, 0.0452, 0.7732], ["Be", 0.1094, 0.7771, 0.7073], ["Be", 0.9866, 0.4233, 0.8594], ["Be", 0.0092, 0.243, 0.8083], ["Be", 0.5921, 0.1156, 0.8883], ["O", 0.0525, 0.4494, 0.6955], ["O", 0.1251, 0.8742, 0.7796], ["Be", 0.1524, 0.1729, 0.7445], ["Be", 0.2727, 0.0234, 0.8781], ["O", 0.8018, 0.6563, 0.8306], ["O", 0.03, 0.9985, 0.6399], ["O", 0.2588, 0.1479, 0.7629], ["Be", 0.8204, 0.7796, 0.8512], ["O", 0.8454, 0.6998, 0.6412], ["Be", 0.3872, 0.7358, 0.7444], ["Be", 0.1926, 0.4428, 0.8226], ["Ca", 0.6995, 0.8649, 0.7956], ["Be", 0.8979, 0.529, 0.8969], ["O", 0.3773, 0.5582, 0.918], ["Be", 0.7649, 0.187, 0.7132], ["O", 0.5994, 0.1489, 0.9211], ["Ca", 0.4151, 0.3938, 0.7797], ["O", 0.0725, 0.3508, 0.8467], ["Be", 0.0834, 0.8186, 0.8898], ["O", 0.2201, 0.1229, 0.859], ["O", 0.5183, 0.0185, 0.6432], ["O", 0.3542, 0.4284, 0.6884], ["Be", 0.0856, 0.9767, 0.7052], ["Be", 0.5431, 0.4893, 0.7018], ["Be", 0.592, 0.6666, 0.7551], ["Be", 0.9616, 0.4795, 0.6741], ["Be", 0.0677, 0.0176, 0.877], ["Be", 0.2182, 0.2851, 0.6993], ["O", 0.814, 0.1534, 0.9634], ["O", 0.9651, 0.433, 0.8919], ["Ca", 0.1825, 0.1628, 0.9364], ["O", 0.4573, 0.4001, 0.8784], ["Be", 0.1701, 0.1452, 0.6526], ["O", 0.7876, 0.9769, 0.9185], ["Be", 0.3701, 0.5261, 0.9518], ["Be", 0.1791, 0.6991, 0.6525], ["O", 0.3634, 0.1628, 0.9624], ["Be", 0.0915, 0.2619, 0.8721], ["O", 0.5007, 0.5167, 0.6397], ["O", 0.6739, 0.6323, 0.6862], ["O", 0.9378, 0.4995, 0.8363], ["O", 0.6601, 0.3133, 0.6425], ["O", 0.1719, 0.1333, 0.6877], ["Ca", 0.784, 0.4983, 0.7358], ["O", 0.9923, 0.816, 0.6877], ["Ca", 0.1549, 0.748, 0.8211], ["Be", 0.7063, 0.196, 0.9478], ["Be", 0.8294, 0.6508, 0.6775], ["O", 0.2586, 0.6024, 0.8186], ["O", 0.4509, 0.0962, 0.8708], ["O", 0.4887, 0.8873, 0.7299], ["O", 0.8162, 0.1706, 0.6415], ["O", 0.2075, 0.7353, 0.6863], ["Be", 0.1305, 0.7556, 0.7594], ["O", 0.4973, 0.003, 0.9649], ["Be", 0.6221, 0.4969, 0.8903], ["O", 0.0287, 0.5362, 0.6422], ["O", 0.433, 0.2451, 0.8242], ["Ca", 0.4924, 0.8391, 0.677], ["Be", 0.6844, 0.3572, 0.6797], ["O", 0.2063, 0.3648, 0.9628], ["Be", 0.8504, 0.965, 0.7313], ["O", 0.8042, 0.6506, 0.9642], ["O", 0.9709, 0.0083, 0.9628], ["O", 0.0051, 0.5265, 0.9619], ["Be", 0.8768, 0.0284, 0.8444], ["Be", 0.7869, 0.2048, 0.7694], ["Be", 0.4442, 0.1132, 0.8351], ["O", 0.7594, 0.4941, 0.8781], ["O", 0.5046, 0.512, 0.9654], ["O", 0.1886, 0.3164, 0.8985], ["O", 0.1828, 0.3262, 0.8006], ["O", 0.6529, 0.6129, 0.7813], ["O", 0.6579, 0.2959, 0.9647], ["Be", 0.7613, 0.5933, 0.7982], ["Be", 0.334, 0.6707, 0.7901], ["O", 0.1355, 0.8151, 0.9634], ["Be", 0.812, 0.0021, 0.9522], ["O", 0.1452, 0.8229, 0.6391], ["O", 0.3453, 0.6552, 0.9648], ["Ca", 0.8755, 0.8147, 0.9243], ["O", 0.9559, 0.8465, 0.8708], ["Be", 0.1871, 0.5952, 0.7002], ["O", 0.5635, 0.3554, 0.7003], ["Ca", 0.5102, 0.816, 0.9273], ["Ca", 0.1673, 0.0897, 0.809], ["O", 0.7149, 0.8369, 0.7466], ["O", 0.8051, 0.2907, 0.7407], ["O", 0.2148, 0.8529, 0.8678], ["O", 0.263, 0.7396, 0.7703], ["O", 0.3975, 0.9614, 0.8228], ["O", 0.321, 0.1635, 0.6408], ["Ca", 0.0546, 0.4305, 0.7444], ["O", 0.9132, 0.3036, 0.793], ["Be", 0.8253, 0.0698, 0.8921], ["O", 0.9386, 0.0752, 0.8141], ["O", 0.4649, 0.6934, 0.7726], ["O", 0.2052, 0.9425, 0.7219], ["Ca", 0.431, 0.9907, 0.7709], ["O", 0.0183, 0.0164, 0.7358], ["O", 0.0351, 0.6596, 0.7348], ["O", 0.7855, 0.0552, 0.7188], ["Ca", 0.1298, 0.4712, 0.9261], ["Be", 0.6422, 0.6631, 0.6548], ["Be", 0.0344, 0.6752, 0.9471], ["Be", 0.3498, 0.4284, 0.6551], ["O", 0.8368, 0.5066, 0.6842], ["O", 0.6469, 0.804, 0.6426], ["Be", 0.6272, 0.9209, 0.8637], ["Be", 0.6503, 0.9533, 0.7408], ["Be", 0.3835, 0.9074, 0.8592], ["Be", 0.8884, 0.4289, 0.8045], ["Be", 0.3834, 0.2678, 0.8558], ["O", 0.4745, 0.849, 0.8744], ["O", 0.6751, 0.1976, 0.6877], ["O", 0.3194, 0.686, 0.641], ["O", 0.6793, 0.851, 0.9653], ["Be", 0.6781, 0.1667, 0.6538], ["O", 0.999, 0.6806, 0.913], ["Be", 0.6516, 0.5763, 0.9478], ["O", 0.196, 0.3211, 0.7317], ["O", 0.4988, 0.5262, 0.7344], ["Be", 0.8241, 0.5429, 0.8476]]}, "structure_after_r2scan": {"lattice_angstrom": [[9.228, 5.328, 0.0], [-9.228, 5.328, 0.0], [0.0, 0.0, 45.303]], "sites_fractional": [["Si", 0.0039, 0.5037, 0.6061], ["Si", 0.1644, 0.8336, 0.603], ["Si", 0.0022, 0.9993, 0.6039], ["Si", 0.1701, 0.3308, 0.605], ["Si", 0.3321, 0.671, 0.6052], ["Si", 0.3333, 0.1656, 0.6046], ["Si", 0.5006, 0.502, 0.6031], ["Si", 0.6644, 0.8305, 0.6064], ["Si", 0.5028, 0.0026, 0.6061], ["Si", 0.6656, 0.331, 0.6063], ["Si", 0.8349, 0.6692, 0.6046], ["Si", 0.8323, 0.1672, 0.6061], ["C", 0.1664, 0.6676, 0.5901], ["C", 0.3349, 0.9999, 0.5915], ["C", 0.1671, 0.1658, 0.59], ["C", 0.3327, 0.5022, 0.5914], ["C", 0.5014, 0.8352, 0.5919], ["C", 0.5005, 0.3338, 0.5916], ["C", 0.668, 0.6673, 0.5908], ["C", 0.833, 0.9989, 0.5927], ["C", 0.6666, 0.1675, 0.5908], ["C", 0.8336, 0.4998, 0.5928], ["C", 0.9988, 0.833, 0.5896], ["C", 0.0027, 0.3344, 0.5929], ["Si", 0.1666, 0.6665, 0.5491], ["Si", 0.3341, 1.0, 0.5495], ["Si", 0.1665, 0.1664, 0.549], ["Si", 0.3326, 0.5004, 0.5495], ["Si", 0.5005, 0.834, 0.5499], ["Si", 0.5003, 0.333, 0.5496], ["Si", 0.6672, 0.6671, 0.5492], ["Si", 0.8328, 0.9995, 0.5501], ["Si", 0.6663, 0.1666, 0.5496], ["Si", 0.8332, 0.4996, 0.5501], ["Si", 0.9994, 0.8331, 0.5487], ["Si", 0.0005, 0.3336, 0.5502], ["C", 0.1667, 0.5, 0.5356], ["C", 0.3333, 0.8333, 0.5356], ["C", 0.1667, 1.0, 0.5356], ["C", 0.3333, 0.3333, 0.5356], ["C", 0.5, 0.6667, 0.5356], ["C", 0.5, 0.1667, 0.5356], ["C", 0.6667, 0.5, 0.5356], ["C", 0.8333, 0.8333, 0.5356], ["C", 0.6667, 1.0, 0.5356], ["C", 0.8333, 0.3333, 0.5356], ["C", 0.0, 0.6667, 0.5356], ["C", 0.0, 0.1667, 0.5356], ["Si", 0.1667, 0.5, 0.4938], ["Si", 0.3333, 0.8333, 0.4938], ["Si", 0.1667, 1.0, 0.4938], ["Si", 0.3333, 0.3333, 0.4938], ["Si", 0.5, 0.6667, 0.4938], ["Si", 0.5, 0.1667, 0.4938], ["Si", 0.6667, 0.5, 0.4938], ["Si", 0.8333, 0.8333, 0.4938], ["Si", 0.6667, 1.0, 0.4938], ["Si", 0.8333, 0.3333, 0.4938], ["Si", 0.0, 0.6667, 0.4938], ["Si", 0.0, 0.1667, 0.4938], ["C", 0.1667, 0.6667, 0.4798], ["C", 0.3333, 0.0, 0.4798], ["C", 0.1667, 0.1667, 0.4798], ["C", 0.3333, 0.5, 0.4798], ["C", 0.5, 0.8333, 0.4798], ["C", 0.5, 0.3333, 0.4798], ["C", 0.6667, 0.6667, 0.4798], ["C", 0.8333, 0.0, 0.4798], ["C", 0.6667, 0.1667, 0.4798], ["C", 0.8333, 0.5, 0.4798], ["C", 0.0, 0.8333, 0.4798], ["C", 0.0, 0.3333, 0.4798], ["Si", 0.1667, 0.6667, 0.4382], ["Si", 0.3333, 0.0, 0.4382], ["Si", 0.1667, 0.1667, 0.4382], ["Si", 0.3333, 0.5, 0.4382], ["Si", 0.5, 0.8333, 0.4382], ["Si", 0.5, 0.3333, 0.4382], ["Si", 0.6667, 0.6667, 0.4382], ["Si", 0.8333, 0.0, 0.4382], ["Si", 0.6667, 0.1667, 0.4382], ["Si", 0.8333, 0.5, 0.4382], ["Si", 0.0, 0.8333, 0.4382], ["Si", 0.0, 0.3333, 0.4382], ["C", 1.0, 0.5, 0.4244], ["C", 0.1667, 0.8333, 0.4244], ["C", 0.0, 0.0, 0.4244], ["C", 0.1667, 0.3333, 0.4244], ["C", 0.3333, 0.6667, 0.4244], ["C", 0.3333, 0.1667, 0.4244], ["C", 0.5, 0.5, 0.4244], ["C", 0.6667, 0.8333, 0.4244], ["C", 0.5, 1.0, 0.4244], ["C", 0.6667, 0.3333, 0.4244], ["C", 0.8333, 0.6667, 0.4244], ["C", 0.8333, 0.1667, 0.4244], ["Si", 1.0, 0.5, 0.3826], ["Si", 0.1667, 0.8333, 0.3826], ["Si", 0.0, 0.0, 0.3826], ["Si", 0.1667, 0.3333, 0.3826], ["Si", 0.3333, 0.6667, 0.3826], ["Si", 0.3333, 0.1667, 0.3826], ["Si", 0.5, 0.5, 0.3826], ["Si", 0.6667, 0.8333, 0.3826], ["Si", 0.5, 1.0, 0.3826], ["Si", 0.6667, 0.3333, 0.3826], ["Si", 0.8333, 0.6667, 0.3826], ["Si", 0.8333, 0.1667, 0.3826], ["C", 0.1667, 0.6667, 0.3687], ["C", 0.3333, 0.0, 0.3687], ["C", 0.1667, 0.1667, 0.3687], ["C", 0.3333, 0.5, 0.3687], ["C", 0.5, 0.8333, 0.3687], ["C", 0.5, 0.3333, 0.3687], ["C", 0.6667, 0.6667, 0.3687], ["C", 0.8333, 0.0, 0.3687], ["C", 0.6667, 0.1667, 0.3687], ["C", 0.8333, 0.5, 0.3687], ["C", 0.0, 0.8333, 0.3687], ["C", 0.0, 0.3333, 0.3687], ["H", 0.1667, 0.6667, 0.3451], ["H", 0.3333, 0.0, 0.3451], ["H", 0.1667, 0.1667, 0.3451], ["H", 0.3333, 0.5, 0.3451], ["H", 0.5, 0.8333, 0.3451], ["H", 0.5, 0.3333, 0.3451], ["H", 0.6667, 0.6667, 0.3451], ["H", 0.8333, 0.0, 0.3451], ["H", 0.6667, 0.1667, 0.3451], ["H", 0.8333, 0.5, 0.3451], ["H", 0.0, 0.8333, 0.3451], ["H", 0.0, 0.3333, 0.3451], ["Si", 0.0012, 0.5045, 0.9982], ["Si", 0.1613, 0.8304, 0.9987], ["Si", 0.9939, 0.9992, 0.999], ["Si", 0.1732, 0.3382, 0.9987], ["Si", 0.3341, 0.6658, 0.0004], ["Si", 0.3394, 0.1644, 0.9987], ["Si", 0.5009, 0.5004, 0.002], ["Si", 0.6661, 0.8339, 0.001], ["Si", 0.4968, 0.9957, 0.0007], ["Si", 0.6667, 0.3278, 0.0004], ["Si", 0.8272, 0.6633, 0.0001], ["Si", 0.8301, 0.1656, 0.0005], ["C", 0.1669, 0.6669, 0.0134], ["C", 0.3297, 0.9963, 0.0136], ["C", 0.1684, 0.166, 0.0111], ["C", 0.3341, 0.4997, 0.0149], ["C", 0.499, 0.8318, 0.0142], ["C", 0.5015, 0.3325, 0.0136], ["C", 0.6656, 0.6672, 0.0148], ["C", 0.8327, 0.0017, 0.0146], ["C", 0.6651, 0.1633, 0.015], ["C", 0.8327, 0.4983, 0.0131], ["C", 0.9956, 0.8327, 0.0129], ["C", 0.0013, 0.3349, 0.0114], ["Si", 0.1667, 0.6668, 0.0551], ["Si", 0.3321, 0.9989, 0.0552], ["Si", 0.1672, 0.1663, 0.0545], ["Si", 0.3332, 0.4999, 0.056], ["Si", 0.4997, 0.8331, 0.0557], ["Si", 0.5002, 0.3328, 0.0555], ["Si", 0.6666, 0.667, 0.056], ["Si", 0.8331, 0.0003, 0.0558], ["Si", 0.6664, 0.1658, 0.056], ["Si", 0.8334, 0.4996, 0.0552], ["Si", 0.999, 0.8334, 0.055], ["Si", 0.0005, 0.334, 0.0547], ["C", 0.1667, 0.5, 0.0694], ["C", 0.3333, 0.8333, 0.0694], ["C", 0.1667, 1.0, 0.0694], ["C", 0.3333, 0.3333, 0.0694], ["C", 0.5, 0.6667, 0.0694], ["C", 0.5, 0.1667, 0.0694], ["C", 0.6667, 0.5, 0.0694], ["C", 0.8333, 0.8333, 0.0694], ["C", 0.6667, 1.0, 0.0694], ["C", 0.8333, 0.3333, 0.0694], ["C", 0.0, 0.6667, 0.0694], ["C", 0.0, 0.1667, 0.0694], ["Si", 0.1667, 0.5, 0.1112], ["Si", 0.3333, 0.8333, 0.1112], ["Si", 0.1667, 1.0, 0.1112], ["Si", 0.3333, 0.3333, 0.1112], ["Si", 0.5, 0.6667, 0.1112], ["Si", 0.5, 0.1667, 0.1112], ["Si", 0.6667, 0.5, 0.1112], ["Si", 0.8333, 0.8333, 0.1112], ["Si", 0.6667, 1.0, 0.1112], ["Si", 0.8333, 0.3333, 0.1112], ["Si", 0.0, 0.6667, 0.1112], ["Si", 0.0, 0.1667, 0.1112], ["C", 0.1667, 0.6667, 0.1251], ["C", 0.3333, 0.0, 0.1251], ["C", 0.1667, 0.1667, 0.1251], ["C", 0.3333, 0.5, 0.1251], ["C", 0.5, 0.8333, 0.1251], ["C", 0.5, 0.3333, 0.1251], ["C", 0.6667, 0.6667, 0.1251], ["C", 0.8333, 0.0, 0.1251], ["C", 0.6667, 0.1667, 0.1251], ["C", 0.8333, 0.5, 0.1251], ["C", 0.0, 0.8333, 0.1251], ["C", 0.0, 0.3333, 0.1251], ["Si", 0.1667, 0.6667, 0.1667], ["Si", 0.3333, 0.0, 0.1667], ["Si", 0.1667, 0.1667, 0.1667], ["Si", 0.3333, 0.5, 0.1667], ["Si", 0.5, 0.8333, 0.1667], ["Si", 0.5, 0.3333, 0.1667], ["Si", 0.6667, 0.6667, 0.1667], ["Si", 0.8333, 0.0, 0.1667], ["Si", 0.6667, 0.1667, 0.1667], ["Si", 0.8333, 0.5, 0.1667], ["Si", 0.0, 0.8333, 0.1667], ["Si", 0.0, 0.3333, 0.1667], ["C", 1.0, 0.5, 0.1805], ["C", 0.1667, 0.8333, 0.1805], ["C", 0.0, 0.0, 0.1805], ["C", 0.1667, 0.3333, 0.1805], ["C", 0.3333, 0.6667, 0.1805], ["C", 0.3333, 0.1667, 0.1805], ["C", 0.5, 0.5, 0.1805], ["C", 0.6667, 0.8333, 0.1805], ["C", 0.5, 1.0, 0.1805], ["C", 0.6667, 0.3333, 0.1805], ["C", 0.8333, 0.6667, 0.1805], ["C", 0.8333, 0.1667, 0.1805], ["Si", 1.0, 0.5, 0.2223], ["Si", 0.1667, 0.8333, 0.2223], ["Si", 0.0, 0.0, 0.2223], ["Si", 0.1667, 0.3333, 0.2223], ["Si", 0.3333, 0.6667, 0.2223], ["Si", 0.3333, 0.1667, 0.2223], ["Si", 0.5, 0.5, 0.2223], ["Si", 0.6667, 0.8333, 0.2223], ["Si", 0.5, 1.0, 0.2223], ["Si", 0.6667, 0.3333, 0.2223], ["Si", 0.8333, 0.6667, 0.2223], ["Si", 0.8333, 0.1667, 0.2223], ["C", 0.1667, 0.6667, 0.2362], ["C", 0.3333, 0.0, 0.2362], ["C", 0.1667, 0.1667, 0.2362], ["C", 0.3333, 0.5, 0.2362], ["C", 0.5, 0.8333, 0.2362], ["C", 0.5, 0.3333, 0.2362], ["C", 0.6667, 0.6667, 0.2362], ["C", 0.8333, 0.0, 0.2362], ["C", 0.6667, 0.1667, 0.2362], ["C", 0.8333, 0.5, 0.2362], ["C", 0.0, 0.8333, 0.2362], ["C", 0.0, 0.3333, 0.2362], ["H", 0.1667, 0.6667, 0.2599], ["H", 0.3333, 0.0, 0.2599], ["H", 0.1667, 0.1667, 0.2599], ["H", 0.3333, 0.5, 0.2599], ["H", 0.5, 0.8333, 0.2599], ["H", 0.5, 0.3333, 0.2599], ["H", 0.6667, 0.6667, 0.2599], ["H", 0.8333, 0.0, 0.2599], ["H", 0.6667, 0.1667, 0.2599], ["H", 0.8333, 0.5, 0.2599], ["H", 0.0, 0.8333, 0.2599], ["H", 0.0, 0.3333, 0.2599], ["Ca", 0.4126, 0.1233, 0.6821], ["Be", 0.1447, 0.9711, 0.7534], ["O", 0.7113, 0.0834, 0.8728], ["Be", 0.4945, 0.1399, 0.9505], ["Be", 0.0102, 0.8416, 0.6527], ["O", 0.198, 0.3163, 0.641], ["O", 0.9649, 0.0956, 0.8736], ["Be", 0.3465, 0.4831, 0.7213], ["O", 0.1456, 0.9814, 0.9046], ["O", 0.791, 0.4736, 0.7874], ["O", 0.7332, 0.8685, 0.8485], ["O", 0.6626, 0.6019, 0.9153], ["Be", 0.3514, 0.434, 0.8967], ["O", 0.297, 0.598, 0.7223], ["O", 0.6653, 0.0405, 0.7721], ["Be", 0.1002, 0.7648, 0.7076], ["Be", 0.984, 0.4197, 0.8584], ["Be", 0.0043, 0.2378, 0.8081], ["Be", 0.5906, 0.1127, 0.8883], ["O", 0.0505, 0.4405, 0.6949], ["O", 0.1103, 0.8638, 0.7804], ["Be", 0.1524, 0.1689, 0.7451], ["Be", 0.2703, 0.0188, 0.8782], ["O", 0.7943, 0.648, 0.8311], ["O", 0.0292, 0.996, 0.64], ["O", 0.2562, 0.139, 0.7634], ["Be", 0.8157, 0.7736, 0.8515], ["O", 0.8418, 0.6966, 0.6411], ["Be", 0.3845, 0.7344, 0.7429], ["Be", 0.1883, 0.4381, 0.8214], ["Ca", 0.695, 0.8617, 0.7955], ["Be", 0.8965, 0.5238, 0.8972], ["O", 0.3764, 0.5549, 0.918], ["Be", 0.7658, 0.1817, 0.7123], ["O", 0.5999, 0.1491, 0.9208], ["Ca", 0.4134, 0.3883, 0.7804], ["O", 0.0684, 0.3459, 0.8457], ["Be", 0.0805, 0.8141, 0.89], ["O", 0.2186, 0.118, 0.859], ["O", 0.5179, 0.0169, 0.6429], ["O", 0.3563, 0.4224, 0.6884], ["Be", 0.0858, 0.9698, 0.7056], ["Be", 0.5419, 0.4839, 0.7015], ["Be", 0.5867, 0.6628, 0.7553], ["Be", 0.9609, 0.4737, 0.6735], ["Be", 0.0653, 0.014, 0.877], ["Be", 0.221, 0.2784, 0.6996], ["O", 0.8131, 0.1516, 0.9632], ["O", 0.9674, 0.4316, 0.8911], ["Ca", 0.1824, 0.1609, 0.9369], ["O", 0.456, 0.3956, 0.8786], ["Be", 0.1699, 0.1406, 0.6527], ["O", 0.787, 0.9754, 0.9183], ["Be", 0.3695, 0.5243, 0.9519], ["Be", 0.1762, 0.6956, 0.6522], ["O", 0.3632, 0.1625, 0.9623], ["Be", 0.0878, 0.2598, 0.8717], ["O", 0.501, 0.5149, 0.6397], ["O", 0.6724, 0.6269, 0.686], ["O", 0.9318, 0.4932, 0.8354], ["O", 0.6581, 0.31, 0.6424], ["O", 0.1753, 0.1262, 0.6881], ["Ca", 0.7773, 0.4876, 0.7359], ["O", 0.99, 0.8116, 0.6877], ["Ca", 0.1513, 0.7444, 0.8208], ["Be", 0.7061, 0.1954, 0.9478], ["Be", 0.8275, 0.6457, 0.6774], ["O", 0.251, 0.5967, 0.8164], ["O", 0.4483, 0.0901, 0.8706], ["O", 0.4878, 0.8852, 0.7281], ["O", 0.8166, 0.1692, 0.6412], ["O", 0.1975, 0.7252, 0.6864], ["Be", 0.126, 0.7548, 0.7584], ["O", 0.4968, 0.0022, 0.9648], ["Be", 0.6205, 0.4918, 0.8905], ["O", 0.0279, 0.533, 0.6419], ["O", 0.4313, 0.2412, 0.8242], ["Ca", 0.4964, 0.8378, 0.6756], ["Be", 0.6853, 0.3539, 0.6793], ["O", 0.2052, 0.3627, 0.9626], ["Be", 0.8487, 0.9591, 0.731], ["O", 0.8036, 0.6483, 0.9641], ["O", 0.9702, 0.0065, 0.9626], ["O", 0.005, 0.524, 0.9617], ["Be", 0.8738, 0.0231, 0.8444], ["Be", 0.7842, 0.2002, 0.7687], ["Be", 0.4418, 0.1085, 0.8349], ["O", 0.7576, 0.4874, 0.8785], ["O", 0.5039, 0.5107, 0.9653], ["O", 0.1869, 0.3147, 0.8978], ["O", 0.1788, 0.3202, 0.7998], ["O", 0.6425, 0.6116, 0.783], ["O", 0.657, 0.2949, 0.9645], ["Be", 0.7451, 0.5807, 0.7993], ["Be", 0.3294, 0.6705, 0.7885], ["O", 0.1359, 0.8138, 0.9631], ["Be", 0.8112, 0.0007, 0.9521], ["O", 0.1429, 0.8198, 0.6392], ["O", 0.3438, 0.6536, 0.9645], ["Ca", 0.8738, 0.812, 0.925], ["O", 0.9537, 0.8429, 0.8705], ["Be", 0.1854, 0.5867, 0.6991], ["O", 0.5639, 0.35, 0.7003], ["Ca", 0.5067, 0.8152, 0.9285], ["Ca", 0.1635, 0.0839, 0.8096], ["O", 0.7127, 0.8322, 0.7464], ["O", 0.8055, 0.2853, 0.7398], ["O", 0.2121, 0.8479, 0.8681], ["O", 0.2613, 0.742, 0.7687], ["O", 0.3918, 0.9567, 0.8224], ["O", 0.3207, 0.161, 0.6406], ["Ca", 0.0535, 0.4263, 0.7438], ["O", 0.9094, 0.2988, 0.7924], ["Be", 0.8243, 0.0687, 0.892], ["O", 0.9339, 0.0699, 0.8139], ["O", 0.4602, 0.6931, 0.7711], ["O", 0.1961, 0.9271, 0.7239], ["Ca", 0.4274, 0.989, 0.7692], ["O", 0.0174, 0.0122, 0.7362], ["O", 0.0254, 0.6479, 0.7353], ["O", 0.7846, 0.0488, 0.718], ["Ca", 0.13, 0.4697, 0.9264], ["Be", 0.6451, 0.6612, 0.6543], ["Be", 0.0341, 0.6726, 0.9473], ["Be", 0.3501, 0.4248, 0.655], ["O", 0.8369, 0.5024, 0.6839], ["O", 0.6474, 0.8021, 0.6425], ["Be", 0.6244, 0.9152, 0.8643], ["Be", 0.6481, 0.9481, 0.7399], ["Be", 0.3808, 0.9031, 0.8594], ["Be", 0.8746, 0.4174, 0.8043], ["Be", 0.3825, 0.2642, 0.856], ["O", 0.471, 0.8439, 0.8745], ["O", 0.6748, 0.1933, 0.6872], ["O", 0.3183, 0.685, 0.6411], ["O", 0.6791, 0.8492, 0.965], ["Be", 0.6787, 0.1648, 0.6532], ["O", 0.998, 0.6767, 0.913], ["Be", 0.6507, 0.5739, 0.9478], ["O", 0.1979, 0.3162, 0.7317], ["O", 0.499, 0.5209, 0.7345], ["Be", 0.8187, 0.5352, 0.8477]]}, "definitions": "The barrier for holes is the channel's valence edge less the insulator's, and that for electrons is the insulator's conduction edge less the channel's. By our own rule, the glass's valence edge passes over one filled level for every 20 anions, which in oxides usually puts it 0.2 to 0.7 eV under the highest, and with nitrogen can put it further. Its conduction edge passes over up to as many empty levels that are spread over fewer than ten atoms.", "run_times": ["r²SCAN and HSE06 on the channel's crystal (8 atoms): 8 s on 16 vCPUs (Intel Xeon).", "melt, quench and vibrations of the glass with PET-MAD, 6 runs (140 atoms): 3,259 to 3,613 s each on 4 vCPUs (AMD EPYC).", "r²SCAN relaxation of the glass in the DFT code, 6 runs (140 atoms): 120 to 426 s each on 16 vCPUs (AMD EPYC, Intel Xeon).", "levels of the glass in the DFT code, once with HSE06 and twice with dielectric-dependent PBE0, 6 runs (140 atoms): 151 to 317 s each on 16 vCPUs (AMD EPYC, Intel Xeon).", "melt and quench of the insulator on the channel with PET-MAD, 10 runs (310 atoms): 1,096 to 2,112 s each on 16 vCPUs (AMD EPYC, Intel Xeon).", "r²SCAN relaxation of the stack in the DFT code, 10 runs (406 atoms): 136 to 424 s each on 16 vCPUs (AMD EPYC, Intel Xeon)."]}